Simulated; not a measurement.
{"material": "amorphous Dy₂O₃ on 4H-SiC", "family": "amorphous insulators on GaN and silicon carbide", "design": {"channel": "4H-SiC", "host": "Dy", "guest": null, "share": 0.3, "nitrogen": 0}, "what": "one cell of amorphous Dy₂O₃", "formula": "Dy38O57", "method": "Quenched from the melt with the learned potential PET-MAD, which also gave the vibrations, and relaxed with its cell in r²SCAN (our DFT code). The gap with vibrations is from one snapshot, so its difference from the gap at rest is noisy. A gap is at Γ. It passes over one filled level for every 20 anions, and up to as many empty ones that are spread over fewer than ten atoms. The optical permittivity is from r²SCAN in VASP.", "check_against_measurements": {"summary": "Barriers for holes were compared with 18 photoemission values from three groups, mostly of simple oxides on GaN. A change of insulator within one group's values was 0.63 eV off, against 1.03 eV for predicting no change, but among the metal oxides alone it was hardly better than predicting no change. Barriers for electrons failed the same check (1.6 eV off, no better than no change), and oxynitrides, the interface's own dipole and the other properties are unchecked.", "properties": {"barrier for holes": {"bar": "missed, with an error in a change of 0.63 eV, where 0.5 was allowed and predicting no change gives 1.03", "least_change_taken_as_resolved": "0.65 eV"}}, "failed": {"barrier for electrons": "an error in a change of 1.63 eV, against a bar of 0.50 and 1.60 for predicting no change"}}, "known_limit": "Against 12 measured cases on GaN and SiC, ten of this method's conduction edges were within about 0.8 eV, as often high as low. MgO's was about 3 eV too low, and that of an oxide of Al and Ti 1.5 eV too high. So a change in the barrier for electrons between insulators was no better than predicting none. Where our DFT code holds a lanthanide's 4f shell in the core, it uses pslibrary's PAW files with an added f projector. That projector was set by agreement with VASP, so a repeat in VASP isn't wholly independent.", "caveats": ["The learned potential treated Dy as Y. DFT has Dy with its 4f shell in the core, so the edges leave out any 4f levels.", "By our own rule, a cell is partly crystallised if its cations' strongest Bragg peak is over half a perfect crystal's. Glassy ones have 0.15 to 0.4 of it, and some lie between.", "The hybrid's gaps of these glasses can miss those of real films by about 2 eV either way. Silica's is 9.9 eV against a measured 8.9 (Afanas'ev and Stesmans, 2000), and MgO's barriers on GaN are 2.3 eV for holes and 0.1 for electrons, against a measured 1.2 and 2.8 (Supardan and colleagues, 2019)."], "quench_ps": 13.8, "partly_crystallised": true, "density_g_cm3": 8.014, "optical_permittivity_zz": 3.772, "gap_ev": {"r2scan": 3.62, "hse06": 4.586, "dielectric_dependent_pbe0": 5.447, "dielectric_dependent_pbe0_with_vibrations": 5.26}, "cations": {"Dy": {"anions_around": 5.842, "median_bond_angstrom": 2.283}}, "largest_force_left_ev_angstrom": 0.019, "structure_from_learned_potential": {"lattice_angstrom": [[11.431, 0.0, 0.0], [0.0, 11.431, 0.0], [0.0, 0.0, 11.431]], "sites_fractional": [["Dy", 0.5907, 0.8651, 0.94], ["O", 0.9256, 0.9217, 0.5412], ["Dy", 0.279, 0.8906, 0.831], ["Dy", 0.0571, 0.3727, 0.0375], ["O", 0.8794, 0.1625, 0.4213], ["Dy", 0.8495, 0.7943, 0.4092], ["Dy", 0.1047, 0.8735, 0.5932], ["O", 0.9159, 0.5474, 0.8273], ["O", 0.1357, 0.9537, 0.9503], ["Dy", 0.8144, 0.6422, 0.9544], ["O", 0.1483, 0.9667, 0.1951], ["O", 0.4347, 0.4681, 0.9362], ["O", 0.8479, 0.4589, 0.6061], ["Dy", 0.2088, 0.1037, 0.0593], ["O", 0.6743, 0.5323, 0.8711], ["Dy", 0.3601, 0.7226, 0.5131], ["O", 0.6522, 0.9572, 0.6166], ["Dy", 0.0314, 0.1843, 0.7899], ["O", 0.524, 0.7375, 0.8189], ["O", 0.7864, 0.6977, 0.5757], ["O", 0.1522, 0.1048, 0.416], ["Dy", 0.6899, 0.5274, 0.5101], ["O", 0.331, 0.1233, 0.2174], ["Dy", 0.5728, 0.7272, 0.2647], ["Dy", 0.7309, 0.9647, 0.1926], ["Dy", 0.7106, 0.2453, 0.3301], ["O", 0.7611, 0.8118, 0.8496], ["Dy", 0.2789, 0.9602, 0.3418], ["O", 0.6322, 0.052, 0.0135], ["O", 0.6125, 0.414, 0.6669], ["O", 0.442, 0.9723, 0.8734], ["Dy", 0.4975, 0.1571, 0.1376], ["O", 0.9698, 0.6502, 0.3718], ["O", 0.9515, 0.7681, 0.0162], ["Dy", 0.6001, 0.4438, 0.0344], ["O", 0.9181, 0.3048, 0.9171], ["O", 0.1554, 0.235, 0.9276], ["O", 0.8212, 0.3956, 0.3751], ["Dy", 0.9463, 0.3274, 0.5048], ["Dy", 0.1204, 0.8085, 0.0907], ["O", 0.2495, 0.7307, 0.9436], ["O", 0.5823, 0.3927, 0.4197], ["Dy", 0.7978, 0.1706, 0.9868], ["O", 0.4064, 0.2222, 0.7157], ["O", 0.5701, 0.321, 0.1871], ["Dy", 0.3, 0.3423, 0.8532], ["O", 0.901, 0.9127, 0.2605], ["O", 0.8857, 0.227, 0.6673], ["Dy", 0.81, 0.0733, 0.5801], ["O", 0.1066, 0.3909, 0.4156], ["O", 0.0269, 0.497, 0.1757], ["O", 0.3454, 0.3014, 0.4616], ["Dy", 0.2326, 0.4367, 0.5623], ["O", 0.5385, 0.6517, 0.5843], ["O", 0.115, 0.5744, 0.613], ["O", 0.0362, 0.7707, 0.7446], ["O", 0.8241, 0.1432, 0.1752], ["Dy", 0.9492, 0.8844, 0.8694], ["O", 0.1852, 0.4812, 0.9373], ["Dy", 0.1834, 0.6228, 0.791], ["O", 0.642, 0.8083, 0.1095], ["O", 0.3197, 0.5584, 0.425], ["O", 0.8916, 0.0623, 0.8601], ["O", 0.4416, 0.8312, 0.3692], ["Dy", 0.5164, 0.1455, 0.8537], ["Dy", 0.8583, 0.5347, 0.257], ["O", 0.1523, 0.2897, 0.6694], ["Dy", 0.5188, 0.2856, 0.5631], ["Dy", 0.1384, 0.5738, 0.3184], ["O", 0.2721, 0.7736, 0.6818], ["Dy", 0.2593, 0.1434, 0.5855], ["O", 0.2207, 0.6828, 0.1884], ["Dy", 0.5082, 0.5534, 0.7683], ["Dy", 0.4395, 0.4452, 0.3069], ["O", 0.7617, 0.5269, 0.0951], ["O", 0.2023, 0.8183, 0.4438], ["Dy", 0.9393, 0.6188, 0.6542], ["O", 0.3825, 0.0345, 0.4953], ["O", 0.7126, 0.6324, 0.3461], ["O", 0.5997, 0.0813, 0.2781], ["O", 0.1605, 0.0229, 0.7029], ["O", 0.6488, 0.1639, 0.5011], ["O", 0.391, 0.2011, 0.9774], ["Dy", 0.5586, 0.988, 0.4469], ["O", 0.6588, 0.2798, 0.9103], ["O", 0.0887, 0.214, 0.1658], ["O", 0.3241, 0.4974, 0.7223], ["Dy", 0.9909, 0.0753, 0.2821], ["Dy", 0.2134, 0.266, 0.3083], ["Dy", 0.7867, 0.394, 0.7821], ["O", 0.2785, 0.4192, 0.2032], ["Dy", 0.6551, 0.7834, 0.6792], ["O", 0.4867, 0.5725, 0.1703], ["O", 0.682, 0.8713, 0.3535], ["Dy", 0.3133, 0.57, 0.064]]}, "structure_after_r2scan": {"lattice_angstrom": [[11.132, 0.325, 0.19], [0.325, 11.537, -0.283], [0.19, -0.283, 11.454]], "sites_fractional": [["Dy", 0.5908, 0.8771, 0.936], ["O", 0.9301, 0.9197, 0.5559], ["Dy", 0.3015, 0.8467, 0.8425], ["Dy", 0.0542, 0.3527, 0.0434], ["O", 0.8895, 0.1641, 0.4293], ["Dy", 0.8679, 0.8078, 0.4163], ["Dy", 0.1184, 0.8766, 0.6029], ["O", 0.9392, 0.5799, 0.8504], ["O", 0.1342, 0.9301, 0.9572], ["Dy", 0.7986, 0.6632, 0.967], ["O", 0.1677, 0.9754, 0.1898], ["O", 0.4341, 0.4642, 0.9343], ["O", 0.8439, 0.472, 0.6265], ["Dy", 0.2368, 0.0877, 0.0433], ["O", 0.6691, 0.5453, 0.8768], ["Dy", 0.3698, 0.7275, 0.4951], ["O", 0.6569, 0.9511, 0.5991], ["Dy", 0.0321, 0.1894, 0.7812], ["O", 0.4978, 0.7616, 0.8203], ["O", 0.7759, 0.6968, 0.5542], ["O", 0.1635, 0.1165, 0.4072], ["Dy", 0.6787, 0.5166, 0.5203], ["O", 0.3519, 0.1169, 0.2114], ["Dy", 0.5834, 0.7176, 0.2361], ["Dy", 0.7695, 0.9445, 0.1722], ["Dy", 0.7201, 0.2391, 0.3394], ["O", 0.7578, 0.8031, 0.8262], ["Dy", 0.2922, 0.9636, 0.3357], ["O", 0.6436, 0.0531, 0.9997], ["O", 0.5997, 0.4154, 0.6753], ["O", 0.4134, 0.9843, 0.9227], ["Dy", 0.5189, 0.1601, 0.1382], ["O", 0.9536, 0.648, 0.3553], ["O", 0.9044, 0.8219, 0.0358], ["Dy", 0.5983, 0.4501, 0.0328], ["O", 0.9095, 0.3122, 0.9221], ["O", 0.1625, 0.2185, 0.9191], ["O", 0.8204, 0.3959, 0.3918], ["Dy", 0.9543, 0.333, 0.5198], ["Dy", 0.0809, 0.8279, 0.1263], ["O", 0.2636, 0.6898, 0.9249], ["O", 0.5804, 0.3719, 0.4285], ["Dy", 0.7993, 0.1733, 0.9833], ["O", 0.4035, 0.2089, 0.7211], ["O", 0.5926, 0.3254, 0.1851], ["Dy", 0.306, 0.3387, 0.859], ["O", 0.9402, 0.9121, 0.2641], ["O", 0.8701, 0.2382, 0.673], ["Dy", 0.8137, 0.0784, 0.5861], ["O", 0.1085, 0.3932, 0.4129], ["O", 0.0104, 0.4751, 0.1855], ["O", 0.3436, 0.294, 0.4743], ["Dy", 0.2295, 0.4445, 0.5601], ["O", 0.5295, 0.6466, 0.5978], ["O", 0.0918, 0.5727, 0.6209], ["O", 0.0495, 0.7741, 0.7508], ["O", 0.8456, 0.131, 0.1646], ["Dy", 0.9564, 0.8947, 0.8725], ["O", 0.1741, 0.4645, 0.9524], ["Dy", 0.1438, 0.595, 0.813], ["O", 0.6551, 0.8038, 0.0837], ["O", 0.3165, 0.5601, 0.4276], ["O", 0.8901, 0.0679, 0.8439], ["O", 0.4558, 0.8292, 0.3515], ["Dy", 0.5163, 0.1394, 0.8575], ["Dy", 0.8403, 0.527, 0.2672], ["O", 0.1266, 0.2973, 0.6496], ["Dy", 0.5143, 0.2787, 0.571], ["Dy", 0.1325, 0.56, 0.3126], ["O", 0.2923, 0.7952, 0.6619], ["Dy", 0.2572, 0.1473, 0.578], ["O", 0.1849, 0.6802, 0.1811], ["Dy", 0.4873, 0.5649, 0.7772], ["Dy", 0.4666, 0.4641, 0.308], ["O", 0.7399, 0.5629, 0.1118], ["O", 0.2068, 0.8308, 0.4356], ["Dy", 0.9181, 0.6405, 0.6723], ["O", 0.3948, 0.0356, 0.4848], ["O", 0.6317, 0.5815, 0.3469], ["O", 0.627, 0.0724, 0.2673], ["O", 0.1419, 0.0431, 0.6894], ["O", 0.6521, 0.1538, 0.4989], ["O", 0.4027, 0.2179, 0.9865], ["Dy", 0.5744, 0.982, 0.428], ["O", 0.6533, 0.2773, 0.9033], ["O", 0.1108, 0.2122, 0.1635], ["O", 0.3107, 0.4852, 0.7304], ["Dy", 0.01, 0.0901, 0.2788], ["Dy", 0.2346, 0.2688, 0.3044], ["Dy", 0.7735, 0.3908, 0.7833], ["O", 0.2892, 0.4277, 0.2146], ["Dy", 0.6412, 0.7865, 0.6692], ["O", 0.4789, 0.5768, 0.1529], ["O", 0.707, 0.8479, 0.3234], ["Dy", 0.3024, 0.5639, 0.0664]]}, "run_times": ["r²SCAN and HSE06 on the channel's crystal in our DFT code (8 atoms): 8 s on 16 vCPUs (Intel Xeon).", "melt, quench and vibrations of the glass with PET-MAD, 6 runs (95 atoms): 777 to 1,627 s each on 4 vCPUs (Intel Xeon).", "r²SCAN relaxation of the glass in our DFT code, 6 runs (95 atoms): 201 to 545 s each on 16 vCPUs (AMD EPYC, Intel Xeon).", "levels of the glass in our DFT code, once with HSE06 and twice with dielectric-dependent PBE0, 6 runs (95 atoms): 200 to 329 s each on 16 vCPUs (AMD EPYC).", "melt and quench of the insulator on the channel with PET-MAD, 10 runs (270 atoms): 883 to 2,209 s each on 16 vCPUs (AMD EPYC, Intel Xeon).", "r²SCAN relaxation of the stack in our DFT code, 10 runs (366 atoms): 248 to 1,068 s each on 16 vCPUs (AMD EPYC, Intel Xeon)."]}